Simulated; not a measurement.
{"formula": "ScNiRu2B", "space_group": "P4/mmm", "property": "magnetic ground state among collinear orders", "method": {"name": "r²SCAN", "program": "dft", "known_error": "On metals with no moment on V to Ni or in an f shell in our tests, it told rightly whether a magnet has a net moment or is an antiferromagnet in 4 of 7, gave moments to 7 of 18 that have no magnetic order, and made weak magnets' moments several times too large. Its competing phases and elements may have used any of our builds. Put on one zero, their energies agreed within 0.13 meV per atom in nine of ten, but about one magnetic run in fifty ended in another state."}, "notes": ["The moments are spins alone, and a site's is that within a sphere whose radius is about 0.4 of its atom's shortest bond.", "The polarisation is averaged over about 0.1 eV."], "caution": "Some of these results are doubtful; see the notes after them.", "structure": {"cell": {"a": 4.116, "c": 3.823}, "sites": [["Sc", "1a", 0, 0, 0], ["Ni", "1c", 0.5, 0.5, 0], ["Ru", "2e", 0, 0.5, 0.5], ["B", "1d", 0.5, 0.5, 0.5]], "relaxed_in": "r²SCAN", "starting_structure": "a calculated one from the Alexandria database"}, "values": {"magnetic_order": "ferromagnetic", "kind_of_order_is_decided_in_this_method": false, "net_moment_μB_per_formula_unit": 0.24, "magnetisation_T": 0.044, "site_moments_μB": {"Ni": 0.06, "Ru": 0.1}, "spin_polarisation_at_fermi_level_percent": 34, "list_of_orders": [{"order": "parallel spins", "energy_meV_per_magnetic_atom": 0}, {"order": "no moments", "energy_meV_per_magnetic_atom": 0.3}]}, "ground_state": {"method": "r²SCAN", "program": "dft", "energy_above_hull_meV_per_atom": 90}, "notes_on_the_results": {"notes": ["By their coarse meshes of k-points, the list's energies can be several meV off.", "The magnetic order is undecided, since the lowest states are too close to rank with confidence. The values are for one of them. DFT often gives a metal weak moments that the real one lacks, so this one's may not be real.", "This is the lowest state found from seven collinear starts. The list's distances and energies, per Ni or Ru atom, are from rougher runs with fewer k-points, on the structure relaxed from parallel spins. With the full k-points, and relaxed only where that promised a gain, the best other state lies 0.5 meV per Ni or Ru atom higher."]}}